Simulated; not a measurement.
{"formula": "ZnInGaO4", "space_group": "R3m", "property": "a dopant's or impurity's charge states, levels and formation energy", "of": {"defect": "Si on Ga's site"}, "series": ["Guests on Ga's site in ZnInGaO4 (R3m)", "Si on Ga's site in different crystals"], "results": {"r²SCAN": {"method": {"name": "r²SCAN supercell at one k-point, searched from several starting structures in PBEsol, corrected for its size, and set against HSE06's band edges, with the energies of the states that are stable or nearly so from a larger supercell of 175 atoms", "program": "VASP 6.6.1 for the supercells and the alignment of the band edges, and our DFT code for the host's permittivities, gap in HSE06 and competing phases, with our own scripts for the search, the relaxations and the size correction", "known_error": "As it's run here, 16 levels of single donors were 0.12 eV from measured ones on average, or 39% of their mean depth. It gave no value for 4 more, which may be the harder ones. The tests of the method as it's run here weren't blind: the calculation, and our rules for which values count, were refined after results on those cases had been seen, though nothing was fitted to them. With earlier builds and no larger supercell, a blind test missed our pass mark on 20 donors, whose depths were 0.15 eV from measured ones on average (75% of the mean depth). Formation energies were checked only for 8 interstitial 3d metals in Si, and were 0.43 eV (16%) from measured ones on average, and mostly too low.", "formation_energies": "They are VASP's, all raised by 0.04 eV, which is our DFT code's difference from it on single points at a charge of +1, each with its own elements. That is because VASP's PAW files here are lighter."}, "values": {"host_band_gap_in_HSE06_eV": 3.03, "stable_charges": [1, 0], "further_charges_may_be_stable": true, "transition_levels": [{"charges": "+1/0", "rests_on": "a hydrogen-like model with r²SCAN's band mass", "above_valence_band_eV": 3.0, "below_conduction_band_eV": 0.03, "kind": "shallow donor"}], "formation_energy_with_fermi_level_at_valence_band_top_eV": {"+1": -1.95, "0": 1.05}, "formation_energy_with_fermi_level_in_mid_gap_eV": -0.43, "growth_for_these_energies": {"favours_the_defect": "most", "chemical_potentials_from_elements_at_0_K_eV": {"Si": -3.15, "Ga": -0.8}, "in_equilibrium_with": ["the phases into which the crystal would decompose, in its place", "solid InO from Alexandria", "solid ZnO from the Materials Project", "solid In₂O₃ from the Materials Project", "solid ZnGa₂O₄ from the Materials Project", "solid Zn₂SiO₄ from the Materials Project"]}}, "bader_charges": {"method": "Bader's partition of r²SCAN's density in our DFT code, on VASP's structures and spins, in units of e. They are usually much smaller than formal charges.", "by_the_cell's_charge": {"+1": {"guest": 3.31, "atom_that_it_replaces": 1.99, "nearest_neighbours": [{"element": "O", "count": 5, "mean_charge": -1.48, "in_the_perfect_crystal": -1.33}]}}}, "second_code": {"method": "Our DFT code repeated the stable states in r²SCAN as single points on VASP's structures and spins, with its own PAW files and its own energies of the elements. It then searched each for a lower electronic state, with the spin free and the atoms held. The structures, the band edges, any change in a larger supercell and any hydrogen-like estimate are taken from the first calculation, so those aren't checked.", "formation_energy_from_the_elements_in_mid_gap": {"VASP_eV": -2.82, "dft_eV": -2.78, "difference_as_percent": 1.3}, "search_by_charge": {"+1": "It found no state more than 0.05 eV lower."}}}, "HSE06": {"method": {"name": "HSE06 supercell at one k-point, with the atoms relaxed from where r²SCAN left them after a search in PBEsol, and corrected for its size, with r²SCAN's changes of energy in a larger supercell of 175 atoms", "program": "Our DFT code, after the semilocal runs in VASP 6.6.1, with our own scripts for the search, the relaxations and the size correction", "known_error": "As it's run here, 19 levels of single donors were 0.10 eV from measured ones on average, or 32% of their mean depth. It gave no value for 1 more, which may be the harder ones. The tests of the method as it's run here weren't blind: the calculation, and our rules for which values count, were refined after results on those cases had been seen, though nothing was fitted to them. With an earlier build of VASP, no larger supercell and the atoms held, a blind test missed our pass mark on 20 donors, whose depths were 0.13 eV from measured ones on average (59% of the mean depth)."}, "values": {"host_band_gap_eV": 3.06, "stable_charges": [1, 0], "further_charges_may_be_stable": true, "transition_levels": [{"charges": "+1/0", "rests_on": "a hydrogen-like model with r²SCAN's band mass", "above_valence_band_eV": 3.03, "below_conduction_band_eV": 0.03, "kind": "shallow donor"}]}}, "DD-RSH-CAM": {"method": {"name": "DD-RSH-CAM supercell at one k-point, with the atoms relaxed from where r²SCAN left them after a search in PBEsol, and corrected for its size, with r²SCAN's changes of energy in a larger supercell of 175 atoms", "program": "Our DFT code, after the semilocal runs in VASP 6.6.1, with our own scripts for the search, the relaxations and the size correction", "known_error": "As it's run here, 20 levels of single donors were 0.15 eV from measured ones on average, or 50% of their mean depth, and mostly too deep. The tests of the method as it's run here weren't blind: the calculation, and our rules for which values count, were refined after results on those cases had been seen, though nothing was fitted to them. With an earlier build of VASP, no larger supercell and the atoms held, a blind test missed our pass mark on 17 donors, whose depths were 0.19 eV from measured ones on average (79% of the mean depth)."}, "values": {"host_band_gap_eV": 4.49, "stable_charges": [1, 0], "further_charges_may_be_stable": true, "transition_levels": [{"charges": "+1/0", "rests_on": "a hydrogen-like model with r²SCAN's band mass", "above_valence_band_eV": 4.46, "below_conduction_band_eV": 0.03, "kind": "shallow donor"}]}}}, "agreement": "The functionals r²SCAN, HSE06 and DD-RSH-CAM agree that this defect can turn positive (a donor level), and that it is stable at a charge of +1 and 0. A level counts here however deep it is, and needn't dope the crystal. Further charges may be stable in each. The one level that can be compared is (+1/0): r²SCAN, HSE06 and DD-RSH-CAM make it shallow by the same hydrogen-like model, and differ by under 1% of the gap. These results aren't independent: the hybrids start from r²SCAN's structures and spins, or from each other's, and try no other charge, and r²SCAN takes HSE06's band edges.", "formation_energy_from_the_elements_in_mid_gap": {"about": "The guest comes from its element at 0 K, and any atom that it replaces returns to its own, so no compound limits their chemical potentials. The Fermi level is in the middle of HSE06's gap, and each method has its own lowest charge there. The elements have r²SCAN's structures and magnetic orders in each method, but for weak moments and moves worth under 0.05 eV, and any change that r²SCAN found in a larger supercell is added in each. Unless it's noted otherwise, the r²SCAN and rev-vdW-DF2 values are VASP's, shifted by our DFT code's difference from it on single points in r²SCAN. The HSE06 value comes from the same code and supercells as its levels, with no dispersion forces. The rev-vdW-DF2 value comes from single points in VASP on r²SCAN's structures and spins, at each charge within 0.5 eV of the lowest in r²SCAN. HSE06's and rev-vdW-DF2's formation energies haven't been checked against measurements.", "r²SCAN": {"program": "VASP, shifted towards our DFT code", "charge": 1, "energy_eV": -2.78}, "HSE06": {"program": "our DFT code", "charge": 1, "energy_eV": -2.86, "by_charge_with_fermi_level_at_valence_band_top_eV": {"+1": -4.39}}, "rev-vdW-DF2": {"program": "VASP, shifted towards our DFT code", "charge": 1, "energy_eV": -2.89}, "agreement": {"on_the_sign": "they agree", "spread_eV": 0.11, "spread_as_percent_of_the_mean_size": 4}}, "explaining_quantities": {"about": "These are for the first supercell, and the charges that came out stable, except those whose energy is only an estimate. Each functional relaxes from the last one's structure, and stops once it's predicted to gain under 8 meV more (16 in r²SCAN, after its first step), so distances may be a few hundredths of an Å off its own minimum, or still the last one's. One k-point can split bonds that should be equal, by as much as 6% for a soft centre in a narrow gap, and so a splitting of that size doesn't show a real distortion. A guest's move off its site may be false too. Orbitals are Kohn–Sham ones at the supercell's one k-point, which misses the band edges, and count from that functional's own valence-band top with no correction for the cell's charge, so they aren't transition levels. The nearest atoms needn't all be bonded.", "host_band_edges_on_r²SCAN's_structure_with_the_mean_potentials_aligned": {"r²SCAN": {"valence_band_top_eV": 0.0, "conduction_band_bottom_eV": 1.76}, "HSE06": {"valence_band_top_eV": -0.96, "conduction_band_bottom_eV": 2.07}}, "host_static_permittivity_in_r²SCAN_principal_values": [9.4, 9.4, 13.0], "r²SCAN": {"moments_and_shares": "within VASP's atomic spheres", "nearest_atoms_of_the_replaced_atom_Å": {"O": [1.91, 1.91, 1.91, 1.95, 1.97]}, "by_charge": {"+1": {"no_atom_moved_in_this_functional": true, "nearest_atoms_Å": {"O": [1.72, 1.72, 1.72, 1.8, 1.82]}, "guest_off_its_site_Å": 0.04, "largest_move_of_a_host_atom_Å": 0.2, "the_cell's_moment_μB": 0, "highest_filled_orbital": {"eV": -0.26, "percent_on_the_guest": 0}, "lowest_empty_orbital": {"eV": 2.6, "percent_on_the_guest": 1}}}}, "HSE06": {"moments_and_shares": "Hirshfeld's and Voronoi's, in our DFT code", "nearest_atoms_of_the_replaced_atom_Å": {"O": [1.91, 1.91, 1.91, 1.95, 1.97]}, "by_charge": {"+1": {"nearest_atoms_Å": {"O": [1.72, 1.72, 1.72, 1.81, 1.82]}, "guest_off_its_site_Å": 0.02, "largest_move_of_a_host_atom_Å": 0.19, "the_cell's_moment_μB": 0, "highest_filled_orbital": {"eV": -0.24, "percent_on_the_guest": 0}, "lowest_empty_orbital": {"eV": 3.93, "percent_on_the_guest": 1}}}}, "DD-RSH-CAM": {"moments_and_shares": "Hirshfeld's and Voronoi's, in our DFT code", "nearest_atoms_of_the_replaced_atom_Å": {"O": [1.91, 1.91, 1.91, 1.95, 1.96]}, "by_charge": {"+1": {"nearest_atoms_Å": {"O": [1.72, 1.72, 1.72, 1.8, 1.81]}, "guest_off_its_site_Å": 0.02, "largest_move_of_a_host_atom_Å": 0.2, "the_cell's_moment_μB": 0, "highest_filled_orbital": {"eV": -0.14, "percent_on_the_guest": 0}, "lowest_empty_orbital": {"eV": 5.41, "percent_on_the_guest": 1}}}}}, "structure": {"host": {"relaxed_in": "r²SCAN", "relaxed_by": "our DFT code", "cell": {"a": 3.311, "c": 25.765}, "sites": [["Zn", "3a", 0, 0, 0], ["In", "3a", 0, 0, 0.2157], ["Ga", "3a", 0, 0, 0.4317], ["O", "3a", 0, 0, 0.0977], ["O", "3a", 0, 0, 0.3553], ["O", "3a", 0, 0, 0.5074], ["O", "3a", 0, 0, 0.9235]], "starting_structure": "a calculated one from the Materials Project"}, "defect_in_r²SCAN": {"supercell_vectors_Å": [[-4.966, -8.601, 0.0], [4.966, -8.601, 0.0], [-1.655, -4.779, 8.588]], "the_16_nearest_atoms_from_the_guest_by_charge_Å": {"+1": [["O", 1.49, 0.86, -0.01], ["O", -1.49, 0.86, -0.02], ["O", 0.0, -1.72, -0.02], ["O", 0.0, 0.0, 1.8], ["O", 0.0, 0.0, -1.82], ["Zn", 1.63, 0.94, -2.58], ["Zn", -1.63, 0.94, -2.59], ["Zn", 0.0, -1.89, -2.58], ["Ga", -3.29, -0.01, -0.03], ["Ga", -1.64, 2.85, -0.03], ["Ga", -1.65, -2.85, -0.04], ["Ga", 1.64, 2.85, -0.04], ["Ga", 1.65, -2.85, -0.03], ["Ga", 3.29, -0.01, -0.03], ["In", 0.0, -1.9, 3.0], ["In", 1.65, 0.96, 3.0]]}}}, "notes": {"on all the methods": ["Charges from +1 to −1 were calculated, in a supercell of 63 atoms whose images lie 9.9 Å apart. There, at one mean-value k-point, away from Γ, VASP relaxed 15 defect structures with PBEsol, and then, with r²SCAN, the best at each charge that the defect held. A relaxation stops, often at its first step in the second functional, once it is predicted to gain under 4 meV more in the first or 8 meV in the second (16 after its first step), and that gain is counted. One that runs out of steps may have up to 50 meV left. The size correction (after Kumagai and Oba) uses a static permittivity of 9.4 to 13.0 by axis. Of the structures in PBEsol, 4 began from random distortions, at a charge of +1. Where PBEsol left other forms near the best there, the lowest few were relaxed in r²SCAN too. That stage found no clearly lower state that is counted.", "At a charge of −1 the extra electrons spread widely from each of the search's usual starting structures that settled in PBEsol, whose conduction band lies too low. So four distorted starting structures were relaxed again at a k-point where that band lies 1.12 eV higher. None gave a settled structure with those electrons localised in the gap. A DX centre isn't ruled out.", "Only the nearest neighbours are listed, so longer bonds may be left out.", "Every value leaves out spin–orbit coupling, which in r²SCAN narrows the host's gap by 0.02 eV (1%).", "The host was relaxed with its symmetry kept. On a coarser k-mesh that both codes took, VASP's gap with the supercell's PAW files differs from our DFT code's in HSE06 by −0.051 eV (−1.7%), and in DD-RSH-CAM by −0.065 eV (−1.5%). The conduction-band bottom is set by our DFT code's gap, so depths below it from VASP's cells would change by as much against VASP's own.", "DD-RSH-CAM's share of exact exchange comes from the electronic permittivity in r²SCAN, and wasn't made self-consistent. Fitted to the screening in the random-phase approximation on r²SCAN's bands, its inverse range is 1.45 Å⁻¹.", "The search can still miss a lower structure. In 91 settled defects of a random sample, twelve further random starting structures at each charge that they held lowered the least energy at some Fermi level by over 0.1 eV in 11, in r²SCAN's first supercell. The median of those falls was 0.4 eV (17% of the gap), and the largest 1.9 eV. Counting unstable charges too, 27 of 424 states fell by over 0.1 eV. This record's values include no such further random structures.", "To scale any error here, 0.1 eV is 3.3% of this crystal's gap in HSE06. The tests and other runs of ours that the methods' notes cite mostly used earlier builds of the programs."], "on r²SCAN": ["Aligned by the mean electrostatic potential, HSE06's valence-band top lies 0.96 eV below r²SCAN's, and its conduction-band bottom 0.32 eV above r²SCAN's, whose gap is 1.76 eV with the supercell's settings. Unless it is said below, a deep level stays put while those edges move, so its depth changes by that edge's shift.", "With r²SCAN, VASP also relaxed the states that are stable or nearly so in a larger supercell, of 175 atoms whose images lie 12.8 Å apart, and corrected them likewise. That changed their energies by −0.01 eV at +1. The results include those changes, while the structures are the first cell's. Any other charge takes the change of the nearest one that was repeated. Counting from the valence-band top, the first cell alone gave (+1/0) shallow, about 0.029 eV from the conduction-band bottom by a hydrogen-like model.", "The level (+1/0) is shallow: no deeper state of its electron was found by a search that began in PBEsol, and a hydrogen-like model with a calculated band mass of 0.23 free-electron masses binds it by roughly 0.029 eV.", "At a charge of +1, it has 5 O at 1.72 to 1.82 Å, where Ga had 5 O at 1.91 to 1.97 Å.", "These energies put the crystal 22 meV per atom above its competing phases of other formulas, which is within the functional's error, so it is taken as level with them, which narrows the chemical potentials' range or fixes them.", "O₂ is taken as no richer than at 1000 K and 1 bar, and all else is at 0 K. With the Fermi level less than 1.95 eV above the valence-band top its energy is below zero, so it would form until it had pushed the Fermi level back.", "HSE06 often makes so wide a gap too narrow, by a few tenths of an eV or, in the widest, by over 2 eV, so levels may lie further from one edge or both than is given, and one just inside the true gap may be missed. The edges' error also passes into the formation energies of charged states, and of those with a shallow or localised carrier.", "The chemical potentials rest on energies at 0 K in r²SCAN, by our DFT code, of the elements, the host and any competing phases, each relaxed within its symmetry and searched for lower magnetic states in small cells. Those phases were picked from lists of known and predicted crystals by earlier calculations and learned potentials' estimates, so one may have been missed. Unmeasured cells that seem to be only the host with a little of the guest weren't counted.", "The potentials depend on a compound of which our lists have no measured structure. If it isn't really so stable, the defect would usually cost less."], "on HSE06": ["Our DFT code then relaxed the perfect cell and two of the defect's structures in HSE06, on the same lattice. The perfect cell's atoms moved by up to 0.01 Å, which gained 0.02 eV, and the defect's structures were given the same moves beforehand. The valence-band top and the gap of 3.06 eV are HSE06's by our DFT code for the crystal's own cell, whose atoms were relaxed likewise, but on a k-mesh and with its symmetry kept. That widened the gap by 0.03 eV.", "At each structure's end our DFT code searched for a lower electronic state, with the net spin free. The atoms were held in that search, so it can miss a state that is lower only once they have moved. For the states that count it found none more than 0.03 eV lower.", "With r²SCAN, VASP also relaxed the states that are stable or nearly so in a larger supercell, of 175 atoms whose images lie 12.8 Å apart, and corrected them likewise. That changed their energies by −0.01 eV at +1. HSE06 wasn't run in that cell, and its energies at those charges are given the same changes. Any other charge takes the change of the nearest one that was repeated.", "As the Fermi level rises through the gap, the defect's charge goes from +1 to 0. (+1/0) is shallow: no deeper state of its electron was found, and a hydrogen-like model with a calculated band mass of 0.23 free-electron masses binds it by roughly 0.029 eV. No negative state was found to be stable in the gap.", "Counting from the valence-band top, the study from r²SCAN's energies, in HSE06's gap of 3.03 eV on r²SCAN's structure, has (+1/0) shallow, about 0.029 eV from the conduction-band bottom by a hydrogen-like model.", "At a charge of +1, it has 5 O at 1.72 to 1.82 Å, where Ga had 5 O at 1.91 to 1.97 Å.", "In HSE06 some of the charge is in a band at a charge of 0, so that state is left out.", "The defect's own relaxation in HSE06 gained 0.02 eV at +1.", "These further numbers aren't settled. A state at a charge of 0 isn't counted, since some of the charge is in a band. If it is counted, then by HSE06's own states, at +1 and 0, (+1/0) lies 0.56 eV inside the conduction band. The energy of so spread an electron depends on the cell. At its one k-point, the perfect crystal's lowest empty level lies 0.99 eV above the conduction-band bottom, and the electron gains up to 0.18 eV by exchange with itself.", "A shallow level's depth isn't the hybrid's own, since the model takes the mass and permittivity that the study in r²SCAN used. HSE06 often makes so wide a gap too narrow, by a few tenths of an eV or, in the widest, by over 2 eV, so levels may lie further from one edge or both than is given, and one just inside the true gap may be missed."], "on DD-RSH-CAM": ["Our DFT code then relaxed the perfect cell and two of the defect's structures in DD-RSH-CAM, on the same lattice. The perfect cell's atoms moved by up to 0.02 Å, which gained 0.06 eV, and the defect's structures were given the same moves beforehand. The valence-band top and the gap of 4.49 eV are DD-RSH-CAM's by our DFT code for the crystal's own cell, whose atoms were relaxed likewise, but on a k-mesh and with its symmetry kept. That widened the gap by 0.06 eV. DD-RSH-CAM's share of exact exchange falls from 100% at short range to 24% at long range, which is the inverse of the crystal's electronic permittivity, and is half way between at 0.3 Å.", "At each structure's end our DFT code searched for a lower electronic state, with the net spin free. The atoms were held in that search, so it can miss a state that is lower only once they have moved. For the states that count it found none more than 0.03 eV lower.", "With r²SCAN, VASP also relaxed the states that are stable or nearly so in a larger supercell, of 175 atoms whose images lie 12.8 Å apart, and corrected them likewise. That changed their energies by −0.01 eV at +1. DD-RSH-CAM wasn't run in that cell, and its energies at those charges are given the same changes. Any other charge takes the change of the nearest one that was repeated.", "As the Fermi level rises through the gap, the defect's charge goes from +1 to 0. (+1/0) is shallow: no deeper state of its electron was found, and a hydrogen-like model with a calculated band mass of 0.23 free-electron masses binds it by roughly 0.029 eV. No negative state was found to be stable in the gap.", "Counting from the valence-band top, the study from r²SCAN's energies, in HSE06's gap of 3.0 eV, has (+1/0) shallow, about 0.029 eV from the conduction-band bottom by a hydrogen-like model.", "At a charge of +1, it has 5 O at 1.72 to 1.81 Å, where Ga had 5 O at 1.91 to 1.96 Å.", "In DD-RSH-CAM some of the charge is in a band at a charge of 0, so that state is left out.", "The defect's own relaxation in DD-RSH-CAM gained 0.02 eV at +1.", "These further numbers aren't settled. A state at a charge of 0 isn't counted, since some of the charge is in a band. If it is counted, then by DD-RSH-CAM's own states, at +1 and 0, (+1/0) lies 0.27 eV inside the conduction band. The energy of so spread an electron depends on the cell. At its one k-point, the perfect crystal's lowest empty level lies 1.03 eV above the conduction-band bottom, and the electron gains up to 0.48 eV by exchange with itself.", "A shallow level's depth isn't the hybrid's own, since the model takes the mass and permittivity that the study in r²SCAN used. In our tests on oxides of Zn, Cd or main-group metals, DD-RSH-CAM's gap was usually wider than the measured one, in nine of them by 0.7 eV on average. So this gap may be too wide, and levels may lie nearer one edge or both than is given."]}, "run_times": ["HSE06 single point, with a search for lower states, in our DFT code (63 atoms): 171 s on 8 vCPUs (AMD EPYC).", "HSE06 relaxation, with a search for lower states, in our DFT code (63 atoms): 124 s on 8 vCPUs (AMD EPYC).", "HSE06 band edges of the host in our DFT code (7 atoms): 11 s on 16 vCPUs (AMD EPYC).", "HSE06 relaxation of the host's own cell in our DFT code (7 atoms): 36 s on 8 vCPUs (AMD EPYC).", "HSE06 band edges of the host in our DFT code (7 atoms): 19 s on 8 vCPUs (AMD EPYC).", "HSE06 relaxation, with a search for lower states, in our DFT code, 2 runs (63 atoms): 13 to 21 s each on one H200.", "DD-RSH-CAM single point, with a search for lower states, in our DFT code (63 atoms): 296 s on 8 vCPUs (AMD EPYC).", "DD-RSH-CAM relaxation, with a search for lower states, in our DFT code (63 atoms): 214 s on 8 vCPUs (AMD EPYC).", "DD-RSH-CAM band edges of the host in our DFT code (7 atoms): 19 s on 16 vCPUs (AMD EPYC).", "DD-RSH-CAM relaxation of the host's own cell in our DFT code (7 atoms): 60 s on 8 vCPUs (AMD EPYC).", "DD-RSH-CAM band edges of the host in our DFT code (7 atoms): 63 s on 8 vCPUs (Intel Xeon).", "DD-RSH-CAM relaxation, with a search for lower states, in our DFT code, 2 runs (63 atoms): 20 to 26 s each on one H200.", "HSE06 single point of a reference in our DFT code, 2 runs (2 to 4 atoms): 11 to 37 s each on 8 vCPUs (AMD EPYC).", "r²SCAN single point, with a search for lower states, in our DFT code, 2 runs (63 atoms): 29 to 30 s each on 8 vCPUs (AMD EPYC).", "r²SCAN single point of a reference in our DFT code, 2 runs (2 to 4 atoms): 3 to 4 s each on 8 vCPUs (AMD EPYC)."]}